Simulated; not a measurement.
{"formula": "W3CrB2", "space_group": "Fmm2", "property": "electric field gradients and quadrupole couplings", "method": {"name": "r²SCAN", "program": "dft", "known_error": "In our tests on 74 crystals, none a known magnet or with a U, 83 quadrupole couplings lay typically 10% from the measured ones, but small ones can be far off, and in four salts with nearly degenerate d orbitals Fe's Mössbauer splittings were mostly 1.6 to 3 times too large."}, "notes": ["The gradients are for atoms at rest. Vzz is the tensor's principal value of largest size. A coupling is the size of eQVzz/h, for the isotope's tabulated quadrupole moment Q (Stone, IAEA, INDC(NDS)-0833, 2021). A site's number counts its element's sites in the structure's order.", "Spin–orbit coupling is left out, which can move the gradients at and beside W. In our tests it moved some heavy elements' by next to nothing, and Bi's in Bi₂Se₃ by over half.", "We haven't compared a gradient at W1 and W2 with measurement, so the known error doesn't cover it.", "The gradients are those of the magnetic state, whose order, uneven filling of the orbitals or slight distortion can give a site a gradient or an asymmetry that the structure's symmetry forbids. Where it makes a site's atoms differ, the largest is given. An NQR line leaves out the hyperfine field of that order, which would split it.", "The remaining notes are on the crystal's structure and ground state.", "r²SCAN puts the magnetic metals Cr, Fe and Co too low in energy beside many of their compounds, so one that has been made can seem unstable, most of all where that element is among its competing phases.", "A non-collinear magnetic order, of which none was calculated, may be lower.", "r²SCAN can give a metal moments that are too large, or that the real one lacks, and can choose the wrong order."], "caution": "Some of these results are doubtful; see the notes after them.", "structure": {"cell": {"a": 4.648, "b": 7.821, "c": 7.729}, "sites": [["W", "4a", 0, 0, 0], ["W", "8c", 0, 0.168, 0.3314], ["Cr", "4a", 0, 0, 0.6571], ["B", "8b", 0.25, 0.25, 0.0826]], "relaxed_in": "r²SCAN", "starting_structure": "a calculated one from the Open Quantum Materials Database"}, "values": {"sites": {"W1": {"Vzz_1e21_V_per_m2": 3.87, "asymmetry": 0.54}, "W2": {"Vzz_1e21_V_per_m2": 10.2, "asymmetry": 0.46}, "Cr": {"Vzz_1e21_V_per_m2": 1.91, "asymmetry": 0.77, "isotope": "53Cr", "quadrupole_coupling_size_MHz": 6.91, "highest_NQR_line_MHz": 3.78}, "B": {"Vzz_1e21_V_per_m2": 1.21, "asymmetry": 0.25, "Vzz_axis": "towards a neighbouring B", "isotope": "11B", "quadrupole_coupling_size_MHz": 1.19, "highest_NQR_line_MHz": 0.599}}}, "ground_state": {"method": "r²SCAN", "program": "dft", "energy_above_hull_meV_per_atom": 78, "magnetic_order": "ferromagnetic", "kind_of_order_is_decided_in_this_method": false}, "notes_on_the_results": {"notes": ["By Löwdin's projections, B's p orbital along the axis of Vzz holds 0.75 electrons, and the two across it 0.99 each on average. These counts move charge from anions to cations, so they compare only between sites with like neighbours, and to about 0.03 electron. In our tests such counts followed large changes of a gradient, but not always those of about 10%.", "At W1, W2 and Cr, a coarser mesh of k-points may change the gradient by up to a quarter, or by 0.04 × 10²¹ V/m² where it is small.", "The remaining notes are on the crystal's structure and ground state.", "The magnetic order is undecided, since the lowest states are too close to rank with confidence."]}, "run_times": {"this_property": ["r²SCAN single point with electric field gradients, 2 runs (6 atoms, spin-polarised): 73 s (14×14×14 k-mesh) and 2.1 min (18×18×18 k-mesh) on 16 vCPUs (Intel Xeon).", "r²SCAN single point (6 atoms, 1,536 k-points, spin-polarised): 45 s on 16 vCPUs (Intel Xeon).", "Together these used 65 vCPU-minutes."]}}